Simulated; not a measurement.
{"formula": "MnIrSe4", "space_group": "P2/m", "property": "band gap", "method": {"name": "HSE06, without phonons or spin–orbit coupling", "program": "dft", "known_error": "In our tests HSE06 left no gap in two magnets that are measured to have one of about 1 eV or more."}, "notes": ["The calculation keeps the crystal's symmetry, so it could miss a gap that needs orbitals or charges to order, or atoms to pair.", "The remaining notes are on the crystal's structure and ground state.", "Without a U, r²SCAN+rVV10 can turn an insulating sulfide or selenide with moments into a metal, as r²SCAN did GaV₄S₈ in our tests, though most such metals had no gap in HSE06 either.", "r²SCAN+rVV10 can give a metal moments that are too large, or that the real one lacks, and can choose the wrong order."], "values": {"band_gap_eV": 0.0}, "structure": {"cell": {"a": 5.295, "b": 3.674, "c": 6.221, "beta": 89.67}, "sites": [["Mn", "1a", 0, 0, 0], ["Ir", "1f", 0, 0.5, 0.5], ["Se", "2m", 0.2556, 0, 0.6574], ["Se", "2n", 0.2515, 0.5, 0.1617]], "relaxed_in": "r²SCAN+rVV10", "starting_structure": "a calculated one from the Alexandria database"}, "ground_state": {"method": "r²SCAN+rVV10", "program": "dft", "energy_above_hull_meV_per_atom": 55, "band_gap_eV": 0.0, "band_gap_with_spin_orbit_eV": 0.0, "magnetic_order": "antiferromagnetic"}, "run_times": {"this_property": ["HSE06 single point with band energies, 2 runs (12 atoms, 70 k-points, bands at 11 k-points, spin-polarised): 93 s to 2.1 min each on 16 vCPUs (AMD EPYC).", "PBEsol+U single point, 6 runs (12 atoms, 12 k-points, spin-polarised): 7 to 11 s each on 4 vCPUs (AMD EPYC), summing to 57 s.", "PBEsol+U search for the lowest filling of the orbitals (12 atoms, 12 k-points, spin-polarised, light settings): 6 s on 4 vCPUs (AMD EPYC).", "Together these used 62 vCPU-minutes."]}}